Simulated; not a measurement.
{"formula": "YbS2Cl2", "space_group": "P-1", "property": "magnetic ground state among collinear orders", "method": {"name": "r²SCAN+rVV10", "program": "dft", "known_error": "On compounds of Ce, Yb and the actinides in our tests, it told rightly whether a magnet has a net moment or is an antiferromagnet in 29 of 41, and gave moments to 30 of 43 that have no magnetic order. Its competing phases and elements may have used any of our builds. Put on one zero, their energies agreed within 0.13 meV per atom in nine of ten, but about one magnetic run in fifty ended in another state."}, "notes": ["The moments are spins alone, and a site's is that within a sphere whose radius is about 0.4 of its atom's shortest bond.", "The values with spin–orbit coupling rest on a further run, with no atom moved and the spins started along c. All the others leave it out.", "r²SCAN binds trivalent Yb too weakly, by about 0.6 eV for each Yb atom beyond its usual error, and divalent YbCl₂ by 0.4, in our tests against measurement. It also puts Yb's filled 4f levels too high, which narrows the gap of a compound of divalent Yb or closes it.", "r²SCAN+rVV10 can give a metal moments that are too large, or that the real one lacks, and can choose the wrong order."], "caution": "Some of these results are doubtful; see the notes after them.", "values": {"magnetic_order": "ferromagnetic", "kind_of_order_is_decided_in_this_method": false, "net_moment_μB_per_formula_unit": 0.33, "magnetisation_T": 0.032, "site_moments_μB": {"Yb": 0.34}, "spin_polarisation_at_fermi_level_percent": -88, "with_spin_orbit": {"sizes_of_spin_moments_μB": {"Yb": 0.22}, "net_spin_moment_μB_per_formula_unit": 0.05}, "without_it_on_the_same_k_points": {"sizes_of_spin_moments_μB": {"Yb": 0.32}, "net_spin_moment_μB_per_formula_unit": 0.15}, "list_of_orders": [{"order": "spins opposed in none of the Yb–Yb pairs at 4.32 Å, all at 4.37 Å and none at 7.52 Å", "energy_meV_per_magnetic_atom": 0.0}, {"order": "parallel spins", "energy_meV_per_magnetic_atom": 0}, {"order": "spins opposed in 1/3 of the Yb–Yb pairs at 4.32 Å, all at 4.37 Å and none at 7.52 Å", "energy_meV_per_magnetic_atom": 0.2}, {"order": "spins opposed in 1/3 of the Yb–Yb pairs at 4.32 Å, none at 4.37 Å and none at 7.52 Å", "energy_meV_per_magnetic_atom": 0.2}, {"order": "spins opposed in all of the Yb–Yb pairs at 4.32 Å, none at 4.37 Å and none at 7.52 Å", "energy_meV_per_magnetic_atom": 1.2}]}, "structure": {"cell": {"a": 4.308, "b": 6.748, "c": 8.44, "alpha": 88.92, "beta": 83.95, "gamma": 90.03}, "sites": [["Yb", "2i", 0.2264, 0.2495, 0.1027], ["S", "2i", 0.1936, 0.7934, 0.4396], ["S", "2i", 0.208, 0.1967, 0.4369], ["Cl", "2i", 0.281, -0.0017, 0.8483], ["Cl", "2i", 0.2826, 0.5025, 0.8406]], "relaxed_in": "r²SCAN+rVV10", "starting_structure": "a calculated one from the Alexandria database"}, "ground_state": {"method": "r²SCAN+rVV10", "program": "dft", "energy_above_hull_meV_per_atom": 90}, "notes_on_the_results": {"notes": ["By their coarse meshes of k-points, the list's energies can be several meV off.", "The polarisation is averaged over about 0.1 eV, and is negative since it favours the minority spin.", "The crystal's relaxation moved far from the starting structure.", "The magnetic order is undecided, since the lowest states are too close to rank with confidence. One of them has opposed spins and no net moment, and the values are for another.", "This is the lowest state found from 22 collinear starts. The list's distances and energies, per Yb, are from rougher runs with fewer k-points, on the structure relaxed from parallel spins. With the two compared states relaxed and with the full k-points, the best other state lies 0.2 meV per Yb higher. The list leaves out further states, from +0.4 up.", "Its states at the Fermi level have no value with spin–orbit coupling, since the ground state and the further runs with it and without it don't all have the same net moment, which may or may not be the coupling's doing.", "With an open 4f shell on Yb, the crystal may really have a gap: in our tests r²SCAN left none in NaYbS₂, to which HSE06 gave 2.2 eV."]}}